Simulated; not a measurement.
{"formula": "CaSn2O4", "space_group": "Imma", "property": "dielectric response", "method": {"name": "r²SCAN perturbation theory, at 0 K", "program": "dft", "known_error": "In our tests against measurements, in r²SCAN, electronic permittivities of main-group and closed-shell compounds were typically 4% too high (65 crystals), and static ones under 20 were 4% off (85, mostly measured at room temperature)."}, "notes": ["The indices and the reflectance, at normal incidence, hold well below the gap and above the vibrations, and the polarisability is by Clausius and Mossotti's relation. A single permittivity is a mean over directions, and the single index and the reflectance follow from the mean electronic permittivity. The principal indices are listed lowest first, and the birefringence is their spread.", "Tensors have x along a and y in the plane of a and b, and a Born tensor is that of the atom at its site's listed position, with a row for each direction of the field. An element's sites are numbered in the structure's order.", "The listed frequencies are harmonic, at Γ and transverse, with each degenerate set given once. Stability away from Γ wasn't calculated.", "The values leave out spin–orbit coupling.", "The remaining notes are on the crystal's structure and ground state.", "The gap in r²SCAN is typically 20 to 30% too narrow, by our tests."], "caution": "Some of these results are doubtful; see the notes after them.", "values": {"static_permittivity": 14.6, "electronic_permittivity": 4.75, "ionic_permittivity": 9.88, "refractive_index": 2.18, "principal_refractive_indices": [2.153, 2.167, 2.22], "birefringence": 0.067, "reflectance_below_the_gap": 0.138, "electronic_polarisability_Å3_per_formula_unit": 14.3, "static_permittivity_tensor": [[11.4, 0, 0], [0, 21.3, 0], [0, 0, 11.2]], "electronic_permittivity_tensor": [[4.93, 0, 0], [0, 4.63, 0], [0, 0, 4.7]], "born_charges_e": [{"site": "Ca", "mean": 2.52, "tensor": [[2.47, 0, 0], [0, 2.56, 0.24], [0, -0.05, 2.54]]}, {"site": "Sn1", "mean": 4.25, "tensor": [[4.42, 0, -0.83], [0, 3.75, 0], [-0.01, 0, 4.57]]}, {"site": "Sn2", "mean": 2.54, "tensor": [[2.32, 0, 0], [0, 2.57, 0], [0, 0, 2.72]]}, {"site": "O1", "mean": -2.38, "tensor": [[-2.15, 0, 0], [0, -3.08, 0.29], [0, 0.26, -1.9]]}, {"site": "O2", "mean": -2.28, "tensor": [[-2.46, 0, 1.21], [0, -1.36, 0], [0.71, 0, -3.02]]}], "infrared_active_frequencies_cm-1": [85, 111, 114, 129, 146, 178, 219, 255, 266, 274, 329, 340, 360, 362, 419, 427, 446, 474, 514, 550], "permittivity_that_each_adds": [3.47, 0.07, 0.0, 0.03, 0.11, 0.0, 0.61, 0.49, 0.14, 0.44, 0.05, 0.83, 1.52, 0.0, 0.0, 0.99, 0.55, 0.22, 0.16, 0.19], "other_optical_frequencies_cm-1": [92, 99, 116, 136, 195, 237, 263, 268, 313, 322, 330, 374, 432, 434, 437, 504, 505, 574, 606], "highest_polar_longitudinal_frequency_cm-1": 641}, "structure": {"cell": {"a": 6.241, "b": 7.549, "c": 9.138}, "sites": [["Ca", "4a", 0, 0, 0], ["Sn", "4c", 0.25, 0.25, 0.25], ["Sn", "4e", 0, 0.25, 0.6297], ["O", "8h", 0, 0.0687, 0.2475], ["O", "8i", 0.2452, 0.25, 0.0195]], "relaxed_in": "r²SCAN", "starting_structure": "a calculated one from the Alexandria database"}, "ground_state": {"method": "r²SCAN", "program": "dft", "energy_above_hull_meV_per_atom": 119, "magnetic_order": "none"}, "notes_on_the_results": {"notes": ["The k-mesh may be coarse for the vibrations. It wasn't refined further, since a small error in their forces would change the static permittivity by under 4%.", "Of the 9.88 that the ions add to the mean permittivity, 3.47 comes from the vibration at 85 cm⁻¹ (kinetic energy 59% Sn, 28% Ca and 13% O), 1.52 from that at 360 cm⁻¹ (66% O, 18% Ca and 16% Sn) and 0.99 from that at 427 cm⁻¹ (70% O and 30% Sn). The polar vibrations' mean frequency, weighted by what each adds and taken over inverse squares, is 134 cm⁻¹.", "The lowest optical vibration's kinetic energy is 59% Sn, 28% Ca and 13% O, and the highest one's 98% O.", "The structure's symmetry forbids piezoelectricity.", "The remaining notes are on the crystal's structure and ground state.", "Learned potentials relaxed some other structures of this formula and put them higher, and DFT didn't calculate them, so one may still be lower."]}, "run_times": {"this_property": ["r²SCAN DFPT Γ-point phonons, permittivity and Born charges with their ground state (14 atoms, 72 k-points, further k-points of its own for the field's response): 2.7 min on 4 vCPUs (Intel Xeon Platinum 8488C)."]}}